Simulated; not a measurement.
{"formula": "Fe", "space_group": "Im-3m", "property": "the elastic constants, and the bulk, shear and Young's moduli", "method": {"name": "small strains, starting from the crystal as relaxed in LDA", "program": "our DFT code", "run_in": "LDA", "as_run": ["Our DFT code strained the relaxed crystal, in LDA."], "in_general": "The cell is strained slightly along each independent direction, its atoms are relaxed, and the elastic constants are read from the stresses, in the ground state's own method and magnetic order. The moduli are Hill's means for a dense polycrystal at 0 K. They say how a perfect crystal gives at first, and nothing of when it yields or breaks. Our DFT code, VASP or ABINIT gives the forces and stresses, and our own scripts fit the constants to them. Outside our DFT code they also relax the atoms, and they correct VASP's stress for its cutoff."}, "notes": ["Our DFT code strained the relaxed crystal, in LDA."], "structure": {"cell": {"a": 2.752}, "sites": [["Fe", "2a", 0, 0, 0]], "relaxed_in": "LDA", "starting_structure": "a measured one from the Crystallography Open Database"}, "values": {"bulk_modulus_in_GPa": 252, "shear_modulus_in_GPa": 119, "Young's_modulus_in_GPa": 308}, "notes_on_the_results": {"notes": ["Elastic constants in GPa (atoms relaxed under strains of about 2%): C₁₁ = 360, C₁₂ = 198, C₄₄ = 153.", "A polycrystal, by Hill's mean: bulk modulus 252 GPa, shear modulus 119 GPa, Young's modulus 308 GPa, Poisson's ratio 0.30."]}, "run_times": {"this_calculation": ["Our DFT code, LDA relaxation in a fixed cell for the elastic constants, 2 runs (1 atom, 34×34×34 k-mesh, spin-polarised, 1 step): 12 to 17 s each on 16 vCPUs.", "Our DFT code, LDA relaxation in a fixed cell for the elastic constants (1 atom, 34×34×34 k-mesh, spin-polarised, 1 step): 8 s on 4 vCPUs (AMD EPYC).", "Together these used 8.3 vCPU-minutes."]}}